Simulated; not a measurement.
{"formula": "Ca2FeReO6", "space_group": "P2_1/c", "property": "relaxed structure and formation energy", "method": {"name": "r²SCAN", "program": "dft", "known_error": "On oxides and halides in our tests, it missed measured formation enthalpies by 0.07 eV per atom and volumes by 1% on average. Its competing phases and elements may have used any of our builds. Put on one zero, their energies agreed within 0.13 meV per atom in nine of ten, but about one magnetic run in fifty ended in another state."}, "notes": ["A learned potential took the relaxation's first steps, and DFT finished it. No distortion of lower symmetry was looked for, except any that an order of spins or orbitals brings, so the crystal may be unstable against one.", "The values with spin–orbit coupling rest on a further run, with no atom moved and the spins started along c. All the others leave it out.", "The hull is built from a list of measured and predicted phases of these elements, in the same method. Most of those were relaxed by a learned potential and then loosely by DFT, which in a few left the potential's cell as it was.", "In our tests the cohesive energies of 22 transition metals missed by 0.4 eV per atom on average, and a compound carries its elements' errors in proportion.", "The states at the Fermi level are averaged over about 0.1 eV.", "A label such as O1 counts that element's sites, in the structure's order.", "Our list of phases has no other structure of this formula, so none was compared.", "Without a U, r²SCAN can turn an insulating oxide or halide with moments into a metal.", "The magnetic orders were compared without spin–orbit coupling, which is strong on Re, and can change which is lowest.", "r²SCAN can give a metal moments that are too large, or that the real one lacks, and can choose the wrong order."], "values": {"formation_energy_eV_per_atom": -2.423, "energy_above_hull_meV_per_atom": 0, "cohesive_energy_eV_per_atom": 5.77, "band_gap_eV": 0.0, "states_at_fermi_level_per_eV_per_atom": 0.34, "unenhanced_sommerfeld_coefficient_mJ_per_K2_per_mol_of_atoms": 0.81, "density_g_per_cm3": 6.09, "volume_Å3_per_atom": 11.41, "magnetic_order": "ferrimagnetic", "kind_of_order_is_decided_in_this_method": true, "net_moment_μB_per_formula_unit": 3.0, "formation_energy_with_spin_orbit_eV_per_atom": -2.419, "band_gap_with_spin_orbit_eV": 0.0, "states_at_fermi_level_with_spin_orbit_per_eV_per_atom": 0.35, "dimensions_of_bonding": 3, "is_polar": false, "nearest_neighbours_Å": {"Re–O": 1.93, "Fe–O": 2.02, "Ca–O": 2.33}, "neighbours": {"Ca": "8 O at 2.33 to 2.69 Å [1 more O at 3.11 Å]", "Fe": "6 O (2 at 2.02, 2 at 2.03 and 2 at 2.04 Å) [FeO₆ octahedron]", "Re": "6 O (2 at 1.93, 2 at 1.95 and 2 at 1.96 Å) [ReO₆ octahedron]", "O1": "1 Re at 1.95 Å, 1 Fe at 2.04 Å (Re–O–Fe 151°) and 3 Ca (1 at 2.35, 1 at 2.58 and 1 at 2.67 Å)", "O2": "1 Re at 1.96 Å, 1 Fe at 2.03 Å (Re–O–Fe 151°) and 3 Ca (1 at 2.35, 1 at 2.57 and 1 at 2.69 Å)", "O3": "1 Re at 1.93 Å, 1 Fe at 2.02 Å (Re–O–Fe 152°) and 2 Ca at 2.33 and 2.40 Å"}, "shortest_distances_of_other_pairs_Å": {"Ca–Fe": 3.13, "Ca–Re": 3.14, "Ca–Ca": 3.77, "Fe–Re": 3.83}, "lowest_mixture_of_other_formulas": [{"formula": "Ca5Re2O12", "space_group": "R-3c", "share_of_atoms": 0.38, "formation_energy_eV_per_atom": -2.693, "structure_is_from": "the Materials Project"}, {"formula": "CaReO3", "space_group": "Cmcm", "share_of_atoms": 0.3, "formation_energy_eV_per_atom": -2.359, "structure_is_from": "our own calculations"}, {"formula": "Ca2Fe2O5", "space_group": "Pnma", "share_of_atoms": 0.18, "formation_energy_eV_per_atom": -2.422, "structure_is_from": "the Materials Project"}, {"formula": "Fe3O4", "space_group": "Fd-3m", "share_of_atoms": 0.14, "formation_energy_eV_per_atom": -1.639, "structure_is_from": "the Materials Project"}], "energy_above_that_mixture_meV_per_atom": -27}, "measured": ["The measured magnetic order is ferrimagnetic, with Fe and Re moments opposed, at 2 K, by neutron diffraction, on a powder (Westerburg et al., arXiv:cond-mat/0004275, 2000).", "The measured ordered moment of its Fe atoms is 4 ± 0.2 μB, in one of two coexisting monoclinic phases, at 2 K, by neutron diffraction, on a powder (Westerburg et al., arXiv:cond-mat/0004275, 2000).", "The measured Curie temperature is 539 K, by thermogravimetry, on a polycrystal (Alamelu et al., Journal of Applied Physics, 2002).", "A real order can be non-collinear, or repeat over a longer distance than any of the few arrangements that are calculated.", "An ordered moment that is measured by neutrons includes the orbital part, and in an antiferromagnet is lowered by zero-point fluctuations of the spins, while a calculated one is the spin within a sphere.", "Measured: band gap 0.05 eV (monoclinic double perovskite, approximate, below 150 K, photoelectron spectroscopy).", "Measured: saturation moment per atom 0.24 μB (double perovskite).", "Measured: saturation moment per atom 0.22 μB (double perovskite, 4.2 K, at 5 T)."], "structure": {"cell": {"a": 5.372, "b": 5.546, "c": 9.341, "beta": 124.94}, "sites": [["Ca", "4e", 0.2363, 0.0519, 0.7489], ["Fe", "2a", 0, 0, 0], ["Re", "2d", 0.5, 0, 0.5], ["O", "4e", 0.1646, 0.1995, 0.4558], ["O", "4e", 0.2572, 0.7103, 0.4537], ["O", "4e", 0.3413, 0.0252, 0.2558]], "relaxed_in": "r²SCAN", "before_relaxation": {"source": "a calculated one from the Materials Project", "space_group": "P2_1/c", "cell": {"a": 5.385, "b": 5.557, "c": 9.366, "beta": 124.94}, "sites": [["Ca", "4e", 0.2366, 0.0517, 0.749], ["Fe", "2a", 0, 0, 0], ["Re", "2d", 0.5, 0, 0.5], ["O", "4e", 0.1632, 0.2006, 0.4556], ["O", "4e", 0.2574, 0.7093, 0.4543], ["O", "4e", 0.3399, 0.0252, 0.2545]]}}, "notes_on_the_results": {"notes": ["Through its 8 O, Ca shares faces with 1 Fe and 1 Re, edges with 4 Ca, 2 Fe and 2 Re, and corners with 6 Ca, 1 Fe and 1 Re. Through its 6 O, Fe shares faces with 2 Ca, edges with 4 Ca, and corners with 2 Ca and 6 Re. Through its 6 O, Re shares faces with 2 Ca, edges with 4 Ca, and corners with 2 Ca and 6 Fe.", "The formation energy is relative to fcc Ca, ferromagnetic bcc Fe, hcp Re and O₂ molecules.", "The relaxed crystal is itself among the listed phases, one from the Materials Project, and the Materials Project or the COD lists a sample in its space group."]}, "run_times": {"relaxation_and_ground_state": ["r²SCAN single point (20 atoms, 36 k-points, spin-polarised): 13 s on one H100 GPU.", "r²SCAN relaxation, 7 runs (spin-polarised): from 46 s (20 atoms, 168 k-points, 9 steps) to 8.7 min (40 atoms, 45 k-points, 11 steps) on 16 vCPUs (Intel Xeon), summing to 27 min.", "r²SCAN relaxation (40 atoms, 45 k-points, spin-polarised, 7 steps): 6 s on one H100 GPU.", "r²SCAN single point, 7 runs: from 13 s (20 atoms, 120 k-points, light settings) to 2.4 min (40 atoms, 54 k-points, spin-polarised, light settings) on 4 vCPUs, summing to 7.1 min.", "r²SCAN single point, 19 runs (spin-polarised): from 15 s (20 atoms, 108 k-points, light settings) to 5.2 min (40 atoms, 224 k-points) on 16 vCPUs, summing to 21 min.", "r²SCAN single point, 5 runs (spin-polarised): from 3 s (20 atoms, 144 k-points, light settings) to 7 s (40 atoms, 224 k-points) on one H100 GPU, summing to 20 s.", "r²SCAN single point with band energies, 2 runs (20 atoms, 448 k-points, spin-polarised): 4 s (bands at 10 k-points) and 5 s (bands at 260 k-points) on one H100 GPU.", "r²SCAN single point with density of states (20 atoms, 96 k-points, 768-point k-mesh for the density of states, spin-polarised): 1.8 min on 4 vCPUs (Intel Xeon Platinum 8375C).", "r²SCAN+SOC single point with density of states (20 atoms, 96 k-points, 768-point k-mesh for the density of states): 2.1 min on 16 vCPUs (Intel Xeon).", "Together these used 14 vCPU-hours and 48 s of an H100."]}}